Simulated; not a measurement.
{"formula": "CuInS2", "space_group": "I-42d", "property": "sound speeds, the Debye temperature, and rough estimates of the thermal conductivity", "method": {"name": "Christoffel's equation for sound, starting from the crystal as relaxed in MS2", "program": "VASP 6.6.1", "run_in": "MS2", "by_quantity": ["Debye temperature, longitudinal speed of sound, transverse speed of sound: MS2, from the elastic constants"], "in_general": "The elastic constants, from strained cells in the ground state's own method, give the speeds and the Debye temperature. Cahill's model gives the conductivity of a glass, and Slack's formula a rough one for the crystal, with no scattering calculated and the anharmonicity guessed from Poisson's ratio. In our test on 51 measured crystals, with r²SCAN's elastic constants, Slack's was typically off by a factor of 2.6, either way. The ground state's own program gives the stresses. Our own scripts fit the elastic constants to them, and apply the published formulas."}, "values": {"longitudinal_sound_speed_of_a_polycrystal_in_km/s": 4.72, "shear_sound_speed_of_a_polycrystal_in_km/s": 2.3, "Debye_mean_of_the_sound_speeds_in_km/s": 2.56, "highest_sound_speed_in_any_direction_in_km/s": 5.02, "lowest_sound_speed_in_any_direction_in_km/s": 1.77, "acoustic_impedance_of_a_polycrystal_in_MRayl": 22.4, "Debye_temperature_from_the_elastic_constants_in_K": 275, "least_lattice_thermal_conductivity_at_300_K_by_Cahill's_model_in_W/(m_K)": 0.63, "lattice_thermal_conductivity_at_300_K_by_Slack's_formula_in_W/(m_K)": 2.0}, "structure": {"cell": {"a": 5.524, "c": 11.138}, "sites": [["Cu", "4a", 0, 0, 0], ["In", "4b", 0, 0, 0.5], ["S", "8d", 0.2212, 0.25, 0.125]], "relaxed_in": "MS2", "starting_structure": "a measured one from the Crystallography Open Database"}, "notes_on_the_results": {"notes": ["Sound, from the elastic constants by VASP's MS2: in a polycrystal 4.72 km/s lengthwise and 2.30 in shear, from a bulk modulus of 72.1 GPa, a shear modulus of 25.1 GPa and a density of 4.74 g/cm³. Its acoustic impedance is 22.4 MRayl.", "The three waves' speeds in km/s are 4.39, 2.76 and 2.69 along a; 4.43, 2.76 and 2.76 along c. Over all directions they range from 1.77 to 5.02.", "Debye temperature: 275 K, from a mean speed of 2.56 km/s, which is over the single crystal's directions and weights the slowest waves most.", "Cahill's model gives 0.63 W/(m K) at 300 K for the conductivity that its lattice would have as a glass, which is roughly the least that it could have.", "Slack's formula gives 2 W/(m K) at 300 K, for 8 atoms in the primitive cell and a Grüneisen parameter of 2.08, which is only guessed from Poisson's ratio, 0.34. No scattering of phonons was calculated."]}, "run_times": {"this_calculation": ["The learned potential PET-OMat, finite-difference Hessian to precondition DFT's relaxation, 4 runs (8 atoms): 9 to 10 s each on 4 vCPUs (AMD EPYC), summing to 39 s.", "VASP, MS2 relaxation in a fixed cell for the elastic constants, 4 runs (8 atoms, 12×12×12 k-mesh): from 11 min (2 steps) to 25 min (3 steps) on 32 vCPUs, summing to 77 min.", "Together these used 41 vCPU-hours."]}}